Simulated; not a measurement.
{"material": "amorphous Si₃₂Ge₂₉Se₃₉", "nominal_atomic_percent": {"Ge": 29.0, "Se": 39.0, "Si": 32.0}, "how_its_cells_were_made": "A learned potential (a NEP) cooled 6 melts of about 100 atoms (starting temperature 1200 K) at 0.7 K/ps, under 0.3 GPa, and another, PET-MAD, annealed them. VASP, in r²SCAN+rVV10 without spin, then relaxed each glass's atoms and volume at 0 K. The melts were cooled under a load, which was chosen to bring six trial glasses near their measured densities. So fast a quench leaves more disorder than a real glass has, and the composition may really crystallise or unmix.", "cell": "Number 6 of 6. One cell's values scatter about the glass's.", "atoms_in_the_cell": {"Ge": 29, "Se": 39, "Si": 32}, "structure": {"method": "A learned potential's quench, last relaxed in r²SCAN+rVV10 by our DFT code.", "cubic_cell_side_angstrom": 13.564, "positions_angstrom": {"Ge": [[5.64, 0.52, 6.87], [4.97, 8.31, 12.01], [12.99, 6.21, 3.84], [6.91, 10.42, 7.22], [2.3, 9.11, 0.93], [2.23, 4.82, 2.21], [9.98, 0.03, 6.83], [2.8, 8.45, 3.18], [12.6, 2.5, 11.16], [3.99, 6.09, 12.75], [8.5, 2.44, 11.16], [9.69, 10.47, 10.43], [9.94, 4.38, 5.09], [2.36, 11.63, 11.61], [10.63, 2.71, 1.2], [10.18, 11.19, 6.33], [5.76, 10.06, 3.76], [9.93, 12.96, 10.13], [4.61, 0.84, 9.21], [5.8, 10.32, 9.48], [11.62, 2.69, 8.95], [2.46, 0.79, 6.91], [3.89, 10.32, 13.03], [2.65, 4.13, 11.87], [10.55, 5.99, 7.02], [4.09, 12.06, 9.83], [12.29, 3.91, 4.41], [0.16, 4.48, 0.88], [8.04, 1.56, 7.32]], "Se": [[4.38, 1.42, 2.75], [8.02, 9.11, 3.94], [0.88, 9.84, 10.92], [10.79, 0.55, 4.51], [11.93, 8.56, 8.54], [3.17, 5.64, 5.64], [7.2, 2.77, 0.63], [2.9, 3.82, 9.48], [12.82, 6.14, 10.88], [0.01, 9.53, 1.15], [4.51, 8.31, 9.7], [1.92, 7.12, 13.24], [5.9, 4.32, 7.87], [7.37, 0.19, 10.94], [3.48, 2.09, 12.85], [6.57, 4.11, 11.32], [2.48, 11.88, 7.84], [6.27, 3.93, 4.62], [12.27, 6.46, 1.18], [5.07, 7.92, 2.79], [11.97, 8.2, 4.7], [9.39, 5.7, 12.88], [5.42, 11.85, 0.59], [9.2, 5.84, 3.22], [12.92, 12.69, 9.45], [4.98, 9.09, 6.24], [7.38, 12.64, 4.25], [9.98, 9.34, 0.84], [8.1, 8.24, 7.73], [4.58, 5.01, 1.43], [9.19, 5.27, 8.96], [0.83, 1.25, 2.64], [12.6, 11.28, 6.05], [0.02, 0.81, 6.18], [1.52, 8.46, 7.11], [12.89, 4.43, 7.82], [2.34, 10.64, 4.19], [7.29, 8.32, 12.39], [12.22, 12.47, 1.91]], "Si": [[12.97, 10.23, 12.6], [5.04, 2.86, 6.28], [0.55, 0.67, 10.8], [9.24, 3.01, 8.9], [9.12, 11.09, 4.07], [12.73, 2.82, 2.33], [9.89, 9.56, 8.2], [10.26, 5.09, 1.38], [11.32, 6.9, 12.47], [8.64, 0.95, 3.9], [1.27, 13.42, 12.86], [7.46, 10.31, 11.27], [2.7, 3.36, 5.59], [2.93, 10.11, 6.32], [10.65, 2.1, 12.48], [10.17, 11.42, 1.88], [0.2, 4.38, 12.04], [0.25, 3.16, 6.06], [12.04, 0.6, 7.93], [8.7, 1.32, 1.65], [9.02, 12.87, 0.47], [10.91, 9.24, 12.22], [1.79, 6.41, 3.99], [2.52, 2.68, 3.31], [10.64, 13.36, 12.4], [5.27, 3.15, 9.7], [4.93, 2.71, 0.96], [8.16, 2.77, 5.23], [2.26, 1.49, 9.25], [7.21, 12.15, 12.74], [12.68, 12.48, 13.18], [12.95, 9.1, 6.54]]}}, "density": {"method": "The volume that VASP's r²SCAN+rVV10 gave after the learned potential's quench.", "known_error": "It was about 4% under the measured density in 32 chalcogenide glasses and films.", "g_per_cm3": 4.05}, "thermal_conductivity": {"method": "Calculated by the harmonic theory of Allen and Feldman, in r²SCAN+rVV10 without spin, by our plane-wave PAW DFT code. That relaxed the cell's atoms again at its volume, to 0.003 eV/Å, and found its force constants by perturbation theory, at 300 eV and Γ. They were interpolated to 4×4×4 wavevectors. The long-ranged forces of the Born charges are left out in this cell, where the filled and empty levels at that k-point, which may be a defect's, lie within 0.5 eV, and the levels there are smeared by 0.05 eV. A mode's diffusivity sums its couplings to the others by the heat flux, and we gave that sum's delta function a Gaussian's standard deviation of 0.56 meV, which is four spacings of the lower half of the modes. The modes have Bose–Einstein statistics, and the structure is frozen at every temperature. Anharmonicity, the long free paths of sound waves, any electrons' heat and a film's interfaces are left out.", "known_error": "It usually reads low, and it failed its check on changes. For about 35 chalcogenide glasses and films at room temperature, it gave a median of about 0.75 of the measured value, and 0.6 to 1.15 for eight in ten. Most bulk selenides read about 0.7, as did Ge₂Sb₂Te₅, the best-measured film, while one laboratory's films and two Te-rich glasses mostly read high. It followed the changes among bulk Ge–Ga–Se glasses, but among like tellurides it did worse than assuming none. Other temperatures are unchecked, and many such glasses soften or crystallise below 600 K.", "at_300_k_w_per_m_k": 0.228, "along_x_y_and_z_at_300_k_w_per_m_k": [0.257, 0.199, 0.229], "by_temperature_w_per_m_k": {"100 K": 0.192, "150 K": 0.211, "200 K": 0.221, "250 K": 0.225, "300 K": 0.228, "400 K": 0.231, "500 K": 0.233, "600 K": 0.234}}, "run_times": ["r²SCAN+rVV10 relaxation, perturbation theory and Allen–Feldman sums in our DFT code (100 atoms): 705 s on 16 vCPUs (AMD EPYC)."]}